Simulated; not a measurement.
{"formula": "ZnSiSb2", "space_group": "I-42d", "property": "point defect", "of": {"defect": "Si on Zn's site"}, "method": {"name": "r²SCAN+rVV10 supercell at one k-point, searched from several starting structures in PBEsol, corrected for its size, and set against HSE06's band edges", "program": "VASP 6.6.1, with our DFT code for the band edges and the permittivity, and pydefect 0.10.1 for the correction"}, "notes": ["Charges from +2 to −2 were calculated, in a supercell of 48 atoms whose images lie 11.2 Å apart. There, at one mean-value k-point, away from Γ, VASP relaxed 20 defect structures with PBEsol, and then, with r²SCAN+rVV10, the best at each charge that the defect held. A relaxation stops, often at its first step in the second functional, once it is predicted to gain under 4 meV more in the first or 8 meV in the second, and that gain is counted. One that runs out of steps may have up to 50 meV left. The size correction (after Kumagai and Oba) uses a static permittivity of 14.8 to 15.1 by axis.", "The remaining notes are on the crystal's structure and ground state.", "Without spin–orbit coupling, a narrow gap in r²SCAN+rVV10 of a compound of Sb, Te, Hg or Tl can be too wide as well as too narrow.", "With spin–orbit coupling a gap in r²SCAN+rVV10 is usually too narrow, so it needn't be nearer the real one than the gap without."], "caution": "Some of these results are doubtful; see the notes after them.", "structure": {"cell": {"a": 6.038, "c": 11.898}, "sites": [["Zn", "4a", 0, 0, 0], ["Si", "4b", 0, 0, 0.5], ["Sb", "8d", 0.2541, 0.25, 0.125]], "relaxed_in": "r²SCAN+rVV10", "starting_structure": "a calculated one from the Alexandria database"}, "values": {"host_band_gap_eV": 1.18, "stable_charges": [2, 0], "further_charges_may_be_stable": true, "transition_levels": [{"charges": "+2/0", "above_valence_band_eV": 0.63, "below_conduction_band_eV": 0.55}], "formation_energy_with_fermi_level_at_valence_band_top_eV": {"+2": 0.97, "+1": 1.7, "0": 2.23, "-1": 3.51}, "formation_energy_with_fermi_level_in_mid_gap_eV": 2.15, "growth_for_these_energies": {"favours_the_defect": "most", "chemical_potentials_from_elements_at_0_K_eV": {"Si": 0.0, "Zn": -0.17}, "in_equilibrium_with": ["the phases into which the crystal would decompose, in its place", "elemental Sb", "elemental Si", "solid ZnSb₂ (structure by analogy)"]}, "opposite_growth": {"chemical_potentials_from_elements_at_0_K_eV": {"Si": 0.0, "Zn": -0.05}, "in_equilibrium_with": ["the phases into which the crystal would decompose, in its place", "elemental Si", "solid ZnSb₂ (structure by analogy)", "solid ZnSb from the Materials Project"], "adds_to_formation_energy_eV": 0.12}, "capture_of_a_carrier": {"charge_before": 1, "captures": "electron", "zero_phonon_line_eV": 0.64, "relaxation_energy_eV": 0.26, "mean_phonon_energy_meV": null, "huang_rhys_factor": null, "classical_barrier_to_nonradiative_capture_eV": null, "emission_peak_if_radiative_eV": 0.38, "emission_width_at_300_K_eV": 0.28}}, "ground_state": {"method": "r²SCAN+rVV10", "program": "our DFT code", "energy_above_hull_meV_per_atom": 40, "magnetic_order": "none"}, "notes_on_the_results": {"notes": ["Aligned by the mean electrostatic potential, HSE06's valence-band top lies 0.19 eV below r²SCAN+rVV10's, and its conduction-band bottom 0.16 eV above r²SCAN+rVV10's, whose gap is 0.83 eV with the supercell's settings. These values leave out spin–orbit coupling, which narrows the ground state's gap by 0.19 eV. Unless it is said below, a deep level stays put while those edges move, so its depth changes by that edge's shift.", "The level (+2/0) takes more than one electron at once, but there the charge +1 lies 0.09 eV higher, so near that a negative U isn't shown. No negative state was found to be stable in the gap (though the crossing (0/−2) lies only 0.04 eV inside the conduction band).", "At a charge of +2, it has 4 Sb at 2.64 Å, where Zn had 4 Sb at 2.62 Å. At a charge of 0, it has 3 Sb at 2.63 to 2.66 Å, 1 Zn at 2.95 Å and 2 Si at 3.07 to 3.14 Å, where Zn had 4 Sb at 2.62 Å (of which 1 Sb is now 4.05 Å away), and lies 1.7 Å off the site.", "At a charge of −2 it or the atoms near it can rearrange, but the best such structure that was found misses being stable by 0.08 eV where it comes nearest: it has 4 Sb at 2.58 to 2.73 Å, where Zn had 4 Sb at 2.62 Å, and lies 0.9 Å off the site.", "These energies put the crystal 40 meV per atom above its competing phases of other formulas, so it is taken as level with them, which narrows the chemical potentials' range or fixes them.", "At a charge of +1 the defect can capture an electron from the conduction-band bottom, which frees 0.64 eV. The atoms then rearrange, by 9.9 amu^½ Å in mass-weighted distance, and give 0.26 eV to phonons, so the emission peaks at 0.38 eV. An atom moves by 1.5 Å or more, so that distance is too long if a like site lies nearer. By the forces that set off that motion, the phonons' mean energy is 14 meV, and so the Huang–Rhys factor is 19. That makes the band 0.14 eV wide at half its height in the cold, and 0.28 eV at 300 K. The two states' parabolas cross 0.13 eV up, which is the classical barrier to capture without light. Any error in HSE06's gap passes into these energies. This capture is at the level (+1/0), 0.54 eV above the valence-band top and 0.64 eV below the conduction-band bottom. That isn't among the levels above, since the state at a charge of +1 misses being stable by 0.09 eV where it comes nearest. In that state, with one unpaired electron and 56% of the atoms' spin on one Si and two Sb, it has 4 Sb at 2.66 Å, where Zn had 4 Sb at 2.62 Å. One pair of parabolas doesn't describe so long a move, so the phonons' energy, the Huang–Rhys factor and the barrier can't be trusted. In our tests in GaN, this method's emission peaks were 0.15 to 0.9 eV too low.", "These numbers aren't settled, and are only for information. With the Fermi level at the valence-band top, the formation energy came out at 4.66 eV at a charge of −2.", "At a charge of −1, where it isn't stable, the last carriers may be the band's own, which only so small a cell holds near the defect. Only the nearest neighbours are listed, so longer bonds may be left out."], "on_the_method": {"known_error": "This sort of defect wasn't checked systematically, but donors' levels deeper than 0.1 eV were 0.4 eV from measured ones on average, and anion vacancies' 0.6 eV; formation energies were 0.5 eV off for Schottky and Frenkel pairs, nearly all in halides, and a like calculation of neutral oxygen vacancies was 0.8 eV off."}}, "run_times": {"this_property": ["Our DFT code, r²SCAN single point, 2 runs (8 atoms): 7 s (75 k-points) and 12 s (200 k-points) on 4 vCPUs (AMD EPYC).", "Our DFT code, r²SCAN single point with band energies, 2 runs (8 atoms, 5×5×5 k-mesh): 12 s (bands at 24 k-points) and 17 s (bands at 70 k-points) on 4 vCPUs (AMD EPYC).", "Our DFT code, HSE06 single point with band energies (8 atoms, 75 k-points, bands at 5 k-points): 73 s on 16 vCPUs (Intel Xeon).", "Our DFT code, r²SCAN single point with band energies (8 atoms, 5×5×5 k-mesh, bands at 4 k-points): 13 s on 4 vCPUs (Intel Xeon).", "Our DFT code, r²SCAN DFPT Γ-point phonons, permittivity and Born charges with their ground state (8 atoms, 5×5×5 k-mesh, 9×9×9 k-mesh for the density and further k-points of its own for the field's response): 2.8 min on 16 vCPUs (Intel Xeon).", "pydefect, finite-size charge corrections, 21 runs: 2 to 3 s each on 4 vCPUs (AMD EPYC), summing to 52 s.", "Its runs, timed or not, include those on the perfect crystal, and any on an element, but not those behind its hull of competing phases."]}}